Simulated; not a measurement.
{"formula": "PuSBr", "space_group": "Pmmn", "property": "relaxed structure and formation energy", "method": {"name": "r²SCAN+rVV10", "program": "dft", "known_error": "On compounds of Pa to Cm in our tests, with or without rVV10, it missed over 50 measured formation enthalpies by 0.07 to 0.08 eV per atom and 147 volumes by 2.2% on average."}, "notes": ["A learned potential took the relaxation's first steps, and DFT finished it. No distortion of lower symmetry was looked for, except any that an order of spins or orbitals brings, so the crystal may be unstable against one.", "The values with spin–orbit coupling rest on a further run, with no atom moved and the spins started along c. All the others leave it out. With Pa to Cm we haven't tested the coupling's effect on the formation energy against measurement, and it can differ much between functionals and between programs.", "The hull is built from a list of measured and predicted phases of these elements, in the same method. Most of those were relaxed by a learned potential and then loosely by DFT, which in a few left the potential's cell as it was.", "In our tests the cohesive energies of Th to Cm missed by up to 1 eV per atom.", "The density takes Pu's mass number as 244.", "Our list of phases has no other structure of this formula, so none was compared.", "A partly filled 5f shell has several states in r²SCAN, and a calculation can end in one that is up to 0.1 eV per atom above the lowest, with another gap and another ranking of the magnetic orders.", "The moments on plutonium are the spins alone, without the orbital moment, which opposes the spin and is usually as large or larger. The real moments on plutonium, and their order, may be quite different, or they may vanish. With five 5f electrons plutonium's real moment is about 1 μB at most, and with six it is zero, so a larger spin here doesn't mean a larger real moment.", "Plutonium has no stable isotope, so this crystal is radioactive.", "r²SCAN+rVV10 can choose the wrong magnetic order, or give one to a crystal that really has none."], "caution": "Some of these results are doubtful; see the notes after them.", "structure": {"origin_choice": 2, "cell": {"a": 4.287, "b": 5.427, "c": 7.749}, "sites": [["Pu", "2a", 0.25, 0.25, 0.1586], ["S", "2b", 0.25, 0.75, 0.0738], ["Br", "2b", 0.25, 0.75, 0.591]], "relaxed_in": "r²SCAN+rVV10", "before_relaxation": {"source": "a calculated one, made by putting other elements into a structure from the Materials Project or the Crystallography Open Database and relaxing it with the learned potential PET-OMat", "space_group": "Pmmn", "origin_choice": 2, "cell": {"a": 4.173, "b": 5.353, "c": 9.303}, "sites": [["Pu", "2a", 0.25, 0.25, 0.1263], ["S", "2b", 0.25, 0.75, 0.0673], ["Br", "2b", 0.25, 0.75, 0.6597]]}}, "values": {"formation_energy_eV_per_atom": -2.008, "energy_above_hull_meV_per_atom": 51, "cohesive_energy_eV_per_atom": 4.76, "band_gap_eV": 0.72, "gap_is_direct": true, "least_direct_gap_eV": 0.72, "density_g_per_cm3": 6.56, "volume_Å3_per_atom": 30.05, "magnetic_order": "antiferromagnetic", "kind_of_order_is_decided_in_this_method": null, "net_moment_μB_per_formula_unit": 0.0, "formation_energy_with_spin_orbit_eV_per_atom": -1.981, "band_gap_with_spin_orbit_eV": 0.62, "dimensions_of_bonding": 2, "is_polar": false, "nearest_neighbours_Å": {"Pu–S": 2.79, "Pu–Br": 2.89}, "neighbours": {"Pu": "4 S (2 at 2.79 and 2 at 2.80 Å) and 2 Br at 2.89 Å [PuS₄Br₂ octahedron, angles 81 to 100°]", "S": "4 Pu (2 at 2.79 and 2 at 2.80 Å)", "Br": "2 Pu at 2.89 Å (96° apart)"}, "lowest_mixture_of_other_formulas": [{"formula": "Pu2S3", "space_group": "Pnma", "share_of_atoms": 0.556, "formation_energy_eV_per_atom": -2.157, "structure_is_by_analogy": true}, {"formula": "PuBr3", "space_group": "C2/m", "share_of_atoms": 0.444, "formation_energy_eV_per_atom": -1.936, "structure_is_from": "the Materials Project"}], "energy_above_that_mixture_meV_per_atom": 51}, "notes_on_the_results": {"notes": ["The crystal's relaxation moved far from the starting structure.", "Through its 4 S and 2 Br, Pu shares edges with 6 Pu, and corners with 2 Pu (Pu–S–Pu 153°).", "The strongest bonds, judged by their lengths, form layers, and the shortest contact between those is Br–Br at 3.73 Å.", "The formation energy is relative to distorted δ-Pu (not its usual form, antiferromagnetic in r²SCAN+rVV10, unlike the real metal), orthorhombic S₈ and solid Br₂.", "Against the structure on which the magnetic orders were first compared, the lowest one's relaxation strains the crystal by up to 1.2% and shifts atoms by up to 0.05 Å.", "Its gap is called direct or indirect in the zone of the magnetic cell, which is twice as large as the crystal's primitive cell and folds its bands. r²SCAN puts the filled 5f levels of plutonium too high and the empty ones too low, so the real gap may be much wider than r²SCAN's.", "Spin–orbit coupling changes the gap by at most a third, and on average narrows the direct gaps by under a third of the least one, so the bands are taken not to be inverted by it.", "A run with spin–orbit coupling can settle in several states, so it was started both afresh and from the saved density of a run without the coupling. The start from the density gives the values with the coupling, since it ended 45 meV per Pu atom below the fresh start, which had a gap of 0.69 eV. These starts can't rule out a still lower state. Each run that read the density was on the DFT code, and its time includes a repeat of the run that saved it.", "The runs that ranked the magnetic orders may have filled the f orbitals differently. Another order may be as low or lower, so the one that is given isn't established."]}, "run_times": {"relaxation_and_ground_state": ["r²SCAN+rVV10 single point, 14 runs (spin-polarised): from 21 s to 86 s (both of those: 6 atoms, 108 k-points, light settings) on 4 vCPUs, summing to 11 min.", "r²SCAN+rVV10 single point, 7 runs (spin-polarised, light settings): from 14 s (12 atoms, 60 k-points) to 96 s (24 atoms, 24 k-points) on 16 vCPUs, summing to 5.1 min.", "r²SCAN+rVV10 relaxation, 5 runs (spin-polarised): from 20 s (6 atoms, 108 k-points, 2 steps) to 5.0 min (12 atoms, 48 k-points, 8 steps) on 16 vCPUs, summing to 9.0 min.", "r²SCAN+rVV10 single point with band energies, 3 runs (12 atoms, spin-polarised): from 25 s (40 k-points, bands at 12 k-points) to 52 s (112 k-points, bands at 104 k-points) on 16 vCPUs, summing to 2.1 min.", "r²SCAN+rVV10+SOC single point with band energies (12 atoms, 40 k-points, bands at 12 k-points): 5.2 min on 16 vCPUs (Intel Xeon).", "r²SCAN+rVV10+SOC single point with band energies, 2 runs (12 atoms, 40 k-points): 7.4 min (bands at 12 k-points) and 26 min (with a search for the band edges over many further k-points) on 4 vCPUs (Intel Xeon).", "Together these used 8.7 vCPU-hours."]}}